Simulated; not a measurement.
{"formula": "Rh3PdSn2", "space_group": "Cmmm", "property": "optical response and colour of a metal", "method": {"name": "r²SCAN", "program": "dft", "known_error": "In our tests on 21 metals, its reflectance near 633 nm missed the measured one by 4 percentage points in the median, but by 19 to 28 in copper, TiN and AuAl₂, and in an earlier test by 38 in VN."}, "notes": ["The spectrum is that of independent particles, without local fields or spin–orbit coupling. The free electrons' damping isn't calculated, but taken as 0.1 eV. The transitions between bands are smeared by 0.1 eV, and their lifetimes, which would smooth peaks and dips, are left out.", "A reflectance is a flat surface's at normal incidence, and the colour is that of its mirror reflection in daylight. They and ε are means over polarisations. The film is free-standing and has that mean ε, and the sunlight is AM1.5G. The sphere is far smaller than the wavelength, and a value for a range is a mean over photon energy.", "The lowest plasmon is taken as the first energy at which ε₁ rises through zero with an ε₂ under 2, or under 5 if that zero is sharp. The strongest peak of energy loss can lie far higher. Over 8 eV ε₁ often grazes zero, so the plasmon can be many eV wide, and another zero could have counted. Its energy hasn't been tested against measurement."], "structure": {"cell": {"a": 4.153, "b": 12.545, "c": 3.652}, "sites": [["Rh", "2a", 0, 0, 0], ["Rh", "4i", 0, 0.3277, 0], ["Pd", "2c", 0.5, 0, 0.5], ["Sn", "4j", 0, 0.1561, 0.5]], "relaxed_in": "r²SCAN", "starting_structure": "a calculated one from the Alexandria database"}, "values": {"unscreened_plasma_energy_of_free_electrons_eV": 4.16, "least_unscreened_plasma_energy_over_polarisations_eV": 3.72, "polarisation_of_plasmon_and_onset": "along c", "lowest_plasmon_eV": 17.33, "interband_onset_eV": null, "reflectance_percent": {"450 nm": 55, "550 nm": 55, "633 nm": 58, "650 nm": 58}, "permittivity_at_633_nm": {"ε1": -2.6, "ε2": 23}, "interband_ε2": {"0.5 eV": 49, "0.75 eV": 50, "1 eV": 34, "1.25 eV": 26, "1.5 eV": 29, "2 eV": 22, "3 eV": 12, "5 eV": 9.3}, "plasmonic_quality_−ε1/ε2_at_633_nm": 0.11, "colour_CIELAB": {"L*": 80, "a*": 1, "b*": 1, "C*": 2}, "sunlight_absorbed_by_an_opaque_piece_percent": 41, "daylight_through_a_10_nm_film_percent": 22, "width_of_hyperbolic_range_eV": 0.0, "absorption_of_a_small_sphere_in_water_um2_per_um3": {"400 to 700 nm": 15, "700 to 1350 nm": 4.8}, "mean_interband_ε2_from_800_to_2500_nm": 37}, "ground_state": {"method": "r²SCAN", "program": "dft", "energy_above_hull_meV_per_atom": 81, "magnetic_order": "none"}, "notes_on_the_results": {"notes": ["The free electrons' plasma energy is 4.16 eV (4.0 along a, 3.7 along b and 4.7 along c). The plasmon is given for light polarised along c, where the crystal conducts best. That polarisation's ε₁ first rises through zero at 4.33 eV, but with an ε₂ of 6.6 that is too damped to count as a plasmon. The lowest zero that is sharp, or has little loss, is the plasmon at 17.33 eV.", "Up to 8 eV, the mean ε₂ of the transitions between bands has a local peak of 9.5 at 5.2 eV. For light polarised along c, the ε₂ of the transitions between bands is already over 1 at 0.3 eV, the lowest energy that is looked at, so no onset is given. A clear window, in which it stays under 1 just above the plasmon, is looked for only where the plasmon lies under 5 eV.", "At 633 nm, by axis, ε is 3.4 + 22i along a, 0.02 + 22i along b and −11 + 26i along c. Depending on the polarisation, it reflects 53% along a, 55% along b and 67% along c, a contrast of 14 points.", "The absorption of a small sphere of it in water has no strong, clear peak between 0.5 and 5 eV, but rises to 43 μm² per μm³ by 5 eV. The sphere's plasmon needs ε₁ near −3.5 and a small ε₂.", "From 0.94 eV to 2.52 eV, ε₁ is negative for one polarisation and positive for another, and that is the widest of several such stretches. But to count as hyperbolic it has to be larger in size than ε₂ in both, and no such range is 0.05 eV wide. Within that stretch it comes nearest at 1.29 eV, where ε is 3.7 + 21i along a, 9.7 + 26i along b and −13 + 31i along c.", "The remaining notes are on the crystal's structure and ground state.", "Another structure of this formula, one from Alexandria in space group Pmc2_1, lies 81 meV per atom below the crystal."]}, "run_times": {"this_property": ["r²SCAN single point with independent-particle optics (6 atoms, 648 k-points, 100 bands, k·p interpolation between the k-points): 2.3 min on 4 vCPUs (Intel Xeon)."]}}